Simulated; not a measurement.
{"formula": "Ba4Ga2O7", "space_group": "P2_1/c", "property": "dielectric response", "method": {"name": "r²SCAN perturbation theory, at 0 K", "program": "dft", "known_error": "In our tests against measurements, in r²SCAN, electronic permittivities of main-group and closed-shell compounds were typically 4% too high (65 crystals), and static ones from 20 to 40 were 16% off (20, mostly measured at room temperature)."}, "notes": ["The indices and the reflectance, at normal incidence, hold well below the gap and above the vibrations, and the polarisability is by Clausius and Mossotti's relation. A single permittivity is a mean over directions, and the single index and the reflectance follow from the mean electronic permittivity. The principal indices are listed lowest first, and the birefringence is their spread.", "Tensors have x along a and y in the plane of a and b, and a Born tensor is that of the atom at its site's listed position, with a row for each direction of the field. An element's sites are numbered in the structure's order.", "The listed frequencies are harmonic, at Γ and transverse, with each degenerate set given once. Stability away from Γ wasn't calculated.", "The remaining notes are on the crystal's structure and ground state.", "The gap in r²SCAN is typically 20 to 30% too narrow, by our tests."], "caution": "Some of these results are doubtful; see the notes after them.", "structure": {"cell": {"a": 17.72, "b": 10.683, "c": 7.293, "beta": 98.77}, "sites": [["Ba", "4e", 0.0773, 0.0841, 0.6754], ["Ba", "4e", 0.0964, 0.7144, 0.5066], ["Ba", "4e", 0.2452, 0.2142, 0.9566], ["Ba", "4e", 0.2503, 0.5452, 0.7945], ["Ba", "4e", 0.4043, 0.7365, 0.5486], ["Ba", "4e", 0.4194, 0.1044, 0.6696], ["Ga", "4e", 0.0661, 0.0737, 0.2036], ["Ga", "4e", 0.2652, 0.5599, 0.299], ["Ga", "4e", 0.4106, 0.071, 0.187], ["O", "2a", 0, 0, 0], ["O", "4e", 0.0064, 0.6559, 0.1816], ["O", "4e", 0.1001, 0.5682, 0.8381], ["O", "4e", 0.1418, 0.1848, 0.1793], ["O", "4e", 0.1827, 0.5344, 0.4186], ["O", "4e", 0.2609, 0.0613, 0.6176], ["O", "4e", 0.2842, 0.7196, 0.2319], ["O", "4e", 0.3445, 0.1773, 0.2837], ["O", "4e", 0.3524, 0.0023, 0.9682], ["O", "4e", 0.4254, 0.5638, 0.8481], ["O", "4e", 0.4946, 0.1603, 0.1497]], "relaxed_in": "r²SCAN", "starting_structure": "a measured one from the Crystallography Open Database"}, "values": {"static_permittivity": 23.7, "electronic_permittivity": 3.67, "ionic_permittivity": 20.0, "refractive_index": 1.92, "principal_refractive_indices": [1.907, 1.913, 1.926], "birefringence": 0.019, "reflectance_below_the_gap": 0.099, "electronic_polarisability_Å3_per_formula_unit": 25.6, "static_permittivity_tensor": [[22.4, 0, -0.4], [0, 25.9, 0], [-0.4, 0, 22.7]], "electronic_permittivity_tensor": [[3.66, 0, -0.01], [0, 3.71, 0], [-0.01, 0, 3.64]], "born_charges_e": [{"site": "Ba1", "mean": 2.69, "tensor": [[2.64, 0.13, 0.2], [0.15, 2.76, -0.14], [0.11, -0.16, 2.66]]}, {"site": "Ba2", "mean": 2.74, "tensor": [[2.52, -0.34, -0.14], [-0.26, 3.15, 0.04], [-0.18, 0, 2.56]]}, {"site": "Ba3", "mean": 2.72, "tensor": [[2.65, 0.11, -0.15], [0.15, 2.79, -0.12], [-0.17, -0.02, 2.73]]}, {"site": "Ba4", "mean": 2.66, "tensor": [[2.64, 0.08, -0.03], [0.1, 2.62, -0.26], [-0.04, -0.23, 2.73]]}, {"site": "Ba5", "mean": 2.72, "tensor": [[2.69, 0.14, -0.24], [0.09, 2.69, -0.04], [-0.26, -0.16, 2.78]]}, {"site": "Ba6", "mean": 2.63, "tensor": [[2.89, -0.1, -0.16], [-0.04, 2.5, 0.03], [-0.09, 0.03, 2.5]]}, {"site": "Ga1", "mean": 2.62, "tensor": [[2.79, 0.16, 0.08], [0.13, 2.68, 0.1], [0.12, 0.17, 2.39]]}, {"site": "Ga2", "mean": 2.6, "tensor": [[2.51, 0.11, -0.08], [0.05, 2.75, -0.05], [0.07, -0.06, 2.53]]}, {"site": "Ga3", "mean": 2.58, "tensor": [[2.62, 0.12, 0.11], [0.17, 2.64, -0.01], [0.1, 0.05, 2.48]]}, {"site": "O1", "mean": -2.26, "tensor": [[-2.04, -0.1, -0.39], [-0.06, -2.03, -0.43], [-0.55, -0.62, -2.71]]}, {"site": "O2", "mean": -2.33, "tensor": [[-2.34, -0.38, 0.16], [-0.45, -2.25, 0.13], [0.25, 0.16, -2.38]]}, {"site": "O3", "mean": -2.3, "tensor": [[-2.21, -0.11, 0.04], [-0.08, -2.55, -0.24], [0.07, -0.31, -2.14]]}, {"site": "O4", "mean": -2.26, "tensor": [[-2.56, -0.29, 0.09], [-0.28, -2.4, 0.01], [0.13, -0.03, -1.82]]}, {"site": "O5", "mean": -2.3, "tensor": [[-2.62, 0.2, 0.14], [0.24, -2.1, -0.21], [0.06, -0.23, -2.18]]}, {"site": "O6", "mean": -2.3, "tensor": [[-1.9, -0.01, 0.11], [-0.02, -2.34, 0.19], [0.13, 0.28, -2.68]]}, {"site": "O7", "mean": -2.25, "tensor": [[-2.05, -0.1, 0.08], [-0.13, -2.82, 0.1], [0.1, 0.18, -1.88]]}, {"site": "O8", "mean": -2.29, "tensor": [[-2.39, 0.24, 0.22], [0.29, -2.29, -0.09], [0.25, -0.13, -2.2]]}, {"site": "O9", "mean": -2.27, "tensor": [[-2.13, -0.11, -0.46], [-0.15, -2.11, -0.25], [-0.58, -0.32, -2.58]]}, {"site": "O10", "mean": -2.3, "tensor": [[-2.11, -0.19, 0.02], [-0.02, -2.54, -0.29], [0.05, -0.31, -2.24]]}, {"site": "O11", "mean": -2.24, "tensor": [[-2.65, -0.4, 0.21], [-0.38, -2.15, 0.08], [0.14, 0.05, -1.9]]}], "infrared_active_frequencies_cm-1": [16, 34, 38, 44, 45, 51, 54, 59, 64, 64, 68, 71, 74, 75, 80, 83, 84, 87, 89, 90, 92, 94, 97, 99, 101, 101, 105, 108, 112, 114, 114, 118, 118, 123, 125, 126, 134, 134, 135, 137, 139, 143, 146, 149, 151, 153, 155, 156, 159, 159, 161, 164, 165, 170, 170, 175, 178, 180, 182, 190, 194, 194, 201, 203, 210, 217, 219, 239, 241, 245, 250, 260, 261, 273, 276, 277, 278, 279, 290, 293, 297, 306, 307, 311, 325, 325, 335, 339, 347, 349, 352, 359, 363, 381, 387, 552, 552, 563, 563, 582, 583, 588, 600, 603, 616, 618, 624, 635, 637, 649, 665, 677, 685, 686, 686, 693, 696], "permittivity_that_each_adds": [3.07, 1.2, 0.14, 0.05, 1.17, 0.17, 0.13, 0.13, 0.24, 0.04, 0.41, 0.0, 0.51, 0.05, 0.08, 0.0, 0.49, 0.02, 0.13, 0.17, 0.95, 0.02, 0.08, 0.19, 0.32, 0.45, 0.07, 1.06, 0.0, 0.31, 0.41, 0.17, 0.04, 0.02, 0.02, 0.03, 0.09, 0.01, 0.61, 0.03, 0.2, 0.01, 0.28, 0.56, 0.01, 0.08, 0.18, 1.06, 0.04, 0.03, 0.12, 0.51, 0.1, 0.05, 0.19, 0.0, 0.03, 0.09, 0.06, 0.05, 0.03, 0.03, 0.0, 0.0, 0.0, 0.0, 0.01, 0.01, 0.0, 0.01, 0.0, 0.05, 1.11, 0.18, 0.02, 0.2, 0.05, 0.16, 0.0, 0.2, 0.05, 0.03, 0.07, 0.02, 0.1, 0.08, 0.01, 0.01, 0.0, 0.12, 0.08, 0.02, 0.0, 0.0, 0.0, 0.06, 0.0, 0.11, 0.0, 0.09, 0.01, 0.09, 0.01, 0.02, 0.0, 0.1, 0.05, 0.0, 0.05, 0.01, 0.0, 0.0, 0.0, 0.01, 0.0, 0.0, 0.0], "other_optical_frequencies_cm-1": [20, 20, 41, 41, 47, 53, 57, 57, 62, 66, 67, 67, 72, 73, 78, 81, 81, 86, 86, 87, 93, 94, 96, 97, 98, 99, 102, 107, 108, 109, 113, 116, 121, 122, 125, 127, 127, 136, 137, 140, 141, 141, 148, 148, 150, 159, 161, 164, 164, 166, 169, 170, 175, 179, 179, 183, 185, 187, 191, 193, 205, 206, 216, 222, 224, 227, 237, 243, 243, 246, 248, 272, 276, 282, 282, 287, 293, 296, 298, 301, 305, 311, 332, 334, 338, 342, 344, 354, 358, 363, 376, 379, 386, 560, 565, 568, 570, 585, 588, 593, 594, 611, 619, 628, 635, 636, 654, 664, 671, 673, 674, 686, 689], "highest_polar_longitudinal_frequency_cm-1": 697}, "ground_state": {"method": "r²SCAN", "program": "dft", "energy_above_hull_meV_per_atom": 0, "magnetic_order": "none"}, "notes_on_the_results": {"notes": ["Of the 20.0 that the ions add to the mean permittivity, 3.07 comes from the vibration at 16 cm⁻¹ (kinetic energy 85% Ba). The polar vibrations' mean frequency, weighted by what each adds and taken over inverse squares, is 36 cm⁻¹.", "The lowest optical vibration's kinetic energy is 85% Ba, and the highest one's 96% O.", "The lowest frequency is too near zero to tell whether the crystal would distort, since for such a vibration a real one under 20 cm⁻¹ can't be told from an imaginary one.", "The structure's symmetry forbids piezoelectricity."]}, "run_times": {"this_property": ["r²SCAN DFPT Γ-point phonons, permittivity and Born charges with their ground state (78 atoms, 12 k-points, further k-points of its own for the field's response): 18 min on 16 vCPUs (AMD EPYC)."]}}